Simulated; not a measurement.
{"title": "Selective deposition: binding and first reactions of PH₃ [phosphine] on amorphous Si₂N₂O with 1.7 NH₂, 3.4 OH and 3.4 NH per nm²", "notation": "A star marks what is bound to the surface.", "series": [{"series": "Selective deposition: PH₃ [phosphine] on each surface", "what_changes": "the surface"}, {"series": "Selective deposition: each precursor on amorphous Si₂N₂O with 1.7 NH₂, 3.4 OH and 3.4 NH per nm²", "what_changes": "the precursor"}], "method": {"slab": "The slab was cut from a glass that learned NEP potentials quenched from the melt, and that r²SCAN+rVV10 relaxed to zero stress. Its lower part is held, and the cut bonds there are capped with H. The learned PET-MAD-S 1.6 annealed both the glass and the slab's top, and r²SCAN+rVV10 then chose among several forms. For this record DFT relaxed all but the 43 held atoms of the slab's 115 (Si₃₅N₃₈H₂₄O₁₈), in a periodic cell of 10.92 by 10.79 Å at 90° (1.18 nm²) that is 27.5 Å high.", "dft": "Plane-wave PAW DFT, with a cutoff of 540 eV (around which the plane waves fade out), the Γ point alone, Gaussian smearing of 0.01 eV and a dipole correction. Each gas is one molecule in a box, at the same cutoff. Structures were converged on r²SCAN+rVV10's own forces, to 0.03 eV/Å unless a doubt says otherwise, by our optimiser, in which a learned potential only chooses the next point. Each energy is then a single point with a search for lower electronic states, magnetic ones included. The values in HSE06-D3(BJ), optB88-vdW, rev-vdW-DF2 and ωB97M-V are such single points on r²SCAN+rVV10's structures, and not those methods' own minima or saddles.", "search_for_poses": "Poses of the whole molecule were proposed by the learned potential PET-MAD-S 1.6.0 and another learned potential, from 208 starts and by brief heating. DFT relaxed 6 of the lowest. The bound state is the lowest that stayed whole, of those and of the reactions' own starts, and a lower one may exist.", "search_for_reactions": "The sorts of reaction were chosen by rule, from the molecule's groups and the face's sites. Each was searched with the potential PET-MAD (PET-MAD-S 1.6, learned from r²SCAN without spin), with D3(BJ) added, from many docked starts at a few sites of each kind and from the lowest poses, by climbing from half-made bonds and by driving them. A second search with a learned potential proposed further paths. DFT followed the likeliest paths of the likeliest sorts, going by their tops and by how firmly their products are held. A product is its own path's, and a lower one may lie at another site. A saddle has a negative curvature in DFT, and was followed down on both sides. No barrier was searched for between the gas, the bound state and a path's own start. A lower path, or another reaction altogether, may exist.", "warnings": "The optimiser's points go through the program's interface for dynamics, which can warn of a trajectory's energy whenever the search jumps to an unrelated structure. A real change of electronic state at a given structure shows against its single point, and is then listed as a doubt.", "states": "All of these are r²SCAN+rVV10's, unless a key names another method. An atom's number is its place in the cell, and a bonded neighbour is any atom within about 1.3 times the sum of the covalent radii, which at a saddle can be a mere contact. Energies count from the surface before the step, with any arriving gas far away. An imaginary wavenumber is from DFT's curvature along a direction that the optimiser's model gave, so its size is a lower limit. A slab's gap and edges are those of the whole thin slab at its k-points, surface states and underside included, so they aren't the material's own. Where a molecule has no bound empty level, its LUMO is a state of its box. The dipole is the whole cell's, and is positive where its positive end is on top. Lists of vibrations hold the other atoms still, and so can give a smaller imaginary one. Positions are those of the molecule and the atoms that hold it, with the vacuum along +z."}, "known_errors": ["This method's transition states missed our check against measurements: r²SCAN+rVV10 put 18 of 19, mostly of small molecules on silicon and metals, lower against the gas than experiments do, and was off by 0.38 eV on average (76% of their mean size, or 3.7 decades in a rate at 250 °C), and rev-vdW-DF2 by 0.30 eV (59%). A second check judged r²SCAN+rVV10's mean errors by pass marks that we fixed beforehand. Its measurements are mostly of small molecules, and its desorptions mostly of weakly bound ones, near 200 K. The 55 free-energy barriers to desorption from metals were 22% off, mostly too high, which passes, but is no better than guessing one value for all (rev-vdW-DF2 was 30% off, mostly too low, and misses). Without Au and Ag r²SCAN+rVV10's error is 32%, which would miss. The 31 on bare oxides and graphite were 18% off, which passes (rev-vdW-DF2 was 29% off, and misses). The 20 prefactors of desorption were 1.5 decades off, mostly too high, which only just passes, but is no better than guessing one value for all. The 16 free-energy barriers to a first reaction on metals were 26% off, mostly too low, which misses (rev-vdW-DF2 was 26% off, mostly too low, and misses). The 14 free-energy barriers to a layer's decomposition on metals were 51% off, mostly too high, which misses, and is no better than guessing one value for all (rev-vdW-DF2 was 50% off, and misses). The worst was four times too high, in a perfect layer that left its fragments no free site, and 3 more layers gave no value. The 10 chances that a precursor reacts at a collision were 4.2 decades off, too high in 8, which misses, and is no better than guessing one value for all (rev-vdW-DF2 was 4.0 decades off, too high in 8, and misses). About half of those references are our estimates from the dose that saturates a face, whereas the calculation is for its best site. The 12 chances that H₂ or CH₄ reacts at a collision with a metal were 1.6 decades off, too high in 12, which passes (rev-vdW-DF2 was 1.0 decades off, too high in 10, and passes). The 43 full layers' densities were 27% off, which misses. On metals the outcome was right for 42 of 43 molecules that react on heating, and 18 of 27 that leave whole, which misses. Another 5 of its slowest cases hadn't ended. No rate was checked for a precursor of Mo, Ru or Hf, on a native oxide, or for any precursor on a layer.", "In r²SCAN+rVV10, 39 bound states moved by 0.02 eV on average (1% of the binding), and by 0.2 eV at most. The tops of 34 fastest reactions moved by 0.11 eV (11% of the barrier): four were lower by 0.1 to 0.5 eV, and three were higher, the worst by 0.8 and 1.2 eV. Once a slower reaction's top fell by 0.5 eV, which made it the fastest. Both searches share their potentials and their rules for sites, so they can miss the same path.", "Outside the rates, energies are electronic ones, extrapolated to no smearing, with no zero-point, thermal or entropy terms and no spin–orbit coupling. They hold for this slab and coverage, and the slab's size wasn't varied for this case.", "The face is one ideal slab, without steps, defects or impurities other than any that its description names, and it carries one such molecule in each cell.", "These are calculated steps on ideal slabs, and no forecast of whether or where a film grows, even where the methods agree. A rule that we built on such steps called 22 of 50 published cases of selective deposition rightly (44%), where always saying “no selectivity” gets 25.", "The Si₂N₂O slab isn't in its lowest form. The values here count from the slab as it was prepared, unless they say otherwise."], "doubts": ["This is one patch of 1.2 nm² of one glass, whose sites differ from each other and from other patches'. Its top has tetrahedra that share an edge, which may be unusually reactive."], "binding": {"value": {"quantity": "adsorption energy, which is negative where it binds. With its sign turned it's the barrier to desorption, if none lies in the way of adsorption", "eV": {"r²SCAN+rVV10": -0.34, "HSE06-D3(BJ)": -0.41, "optB88-vdW": -0.39, "rev-vdW-DF2": -0.31, "ωB97M-V": -0.37}, "agreement": "The slab's 5 methods with dispersion agree on the sign, and span 0.10 eV, or 29% of r²SCAN+rVV10's value."}, "relaxed_poses_above_the_lowest_in_r²SCAN+rVV10_eV": "0.00, 0.00, 0.00, 0.00, 0.01, 0.02. These are the relaxations' own energies, before any search for a lower magnetic state.", "held_by": "no bond or hydrogen bond, going by distances", "shortest_distances_Å": {"its P to the face's N": 3.31}, "states": {"the surface alone": {"bonded_neighbours_Å": {"N79": "H98 1.02, Si75 1.69, Si62 1.70", "H115": "N113 1.01"}, "bader_charges_e": {"N79": -2.06, "H115": 0.4}, "gap_eV": {"r²SCAN+rVV10": 4.45, "HSE06-D3(BJ)": 5.21}, "band_edges_from_the_vacuum_eV": {"r²SCAN+rVV10": {"highest_filled": -5.58, "lowest_empty": -1.13}, "HSE06-D3(BJ)": {"highest_filled": -6.24, "lowest_empty": -1.03}}, "dipole_e_Å": -0.1}, "the free molecule": {"bonded_neighbours_Å": {"P116": "H117 1.42, H119 1.42, H118 1.42"}, "bader_charges_e": {"P116": 1.52}, "homo_lumo_gap_eV": {"r²SCAN+rVV10": 6.77, "HSE06-D3(BJ)": 6.92}}, "the bound molecule": {"bonded_neighbours_Å": {"N79": "H98 1.02, Si75 1.69, Si62 1.70", "H115": "N113 1.01", "P116": "H117 1.41, H119 1.42, H118 1.42"}, "bader_charges_e": {"N79": -2.06, "H115": 0.39, "P116": 1.53, "sum over the atoms from the gas": 0.02}, "gap_eV": {"r²SCAN+rVV10": 4.4, "HSE06-D3(BJ)": 5.14}, "dipole_e_Å": -0.07}}, "vibrations": {"method": "r²SCAN+rVV10, harmonic, with imaginary wavenumbers written as negative", "moving_atoms": "H3P", "zero_point_energy_less_the_reactants_eV": 0.05, "wavenumbers_per_cm": [2430, 2401, 2384, 1128, 1114, 999, 234, 190, 176, 65, 51, 48]}, "positions_Å": "Si62 3.98 8.97 13.65; Si75 6.44 8.10 14.69; N79 4.77 8.21 14.95; H98 4.25 7.45 15.38; N113 6.43 13.07 17.04; H115 6.03 12.29 17.55; P116 4.54 9.76 17.86; H117 5.16 8.49 17.97; H118 4.19 9.84 19.23; H119 3.28 9.23 17.48"}, "reactions": [{"sort": "loss of a proton from its P–H to the face's N or O", "equation": "PH₃ → PH₂* + H*, with the H going to the face's N or O, opening one of the face's Si–N bonds", "reacting_bonds": {"where_the_path's_search_began": "with the molecule's H brought to an NH bonded to two Si, and its P to a Si atom bonded to one N and three O, across the bond between those", "bonds_to_form": ["H117–N83", "P116–Si80"], "bonds_to_break": ["P116–H117", "N83–Si80"]}, "outcome": "One saddle was found on the path. DFT relaxed another start to a lower form of the product than the path's end, and that gives the reaction energy. No way to it was joined.", "values": [{"quantity": "barrier, from the bound molecule to the highest saddle", "eV": {"r²SCAN+rVV10": 1.84, "HSE06-D3(BJ)": 1.84, "optB88-vdW": 1.85, "rev-vdW-DF2": 1.77, "ωB97M-V": 2.0}, "agreement": "The slab's 5 methods with dispersion span 0.23 eV, or 12% of r²SCAN+rVV10's value."}, {"quantity": "energy of the highest saddle, from the reactants apart", "eV": {"r²SCAN+rVV10": 1.51, "HSE06-D3(BJ)": 1.43, "optB88-vdW": 1.46, "rev-vdW-DF2": 1.46, "ωB97M-V": 1.63}, "agreement": "The slab's 5 methods with dispersion agree on the sign, and span 0.20 eV, or 13% of r²SCAN+rVV10's value."}, {"quantity": "reaction energy with all the products on the surface, from the reactants apart", "eV": {"r²SCAN+rVV10": -0.16, "HSE06-D3(BJ)": -0.26, "optB88-vdW": -0.22, "rev-vdW-DF2": -0.15, "ωB97M-V": -0.12}, "agreement": "The slab's 5 methods with dispersion agree on the sign, and span 0.14 eV, or 88% of r²SCAN+rVV10's value."}], "states": [{"state": "the path's start", "is": "a minimum", "energy_eV": -0.2, "lengths_Å": {"H117–N83": 3.38, "P116–Si80": 4.16, "P116–H117": 1.41, "N83–Si80": 1.73}, "bonded_neighbours_Å": {"Si80": "O109 1.61, O71 1.62, O68 1.64, N83 1.73", "N83": "H100 1.01, Si72 1.71, Si80 1.73", "P116": "H119 1.41, H117 1.41, H118 1.42", "H117": "P116 1.41"}, "bader_charges_e": {"Si80": 3.31, "N83": -2.0, "P116": 1.56, "H117": -0.51, "sum over the atoms from the gas": 0.04}, "gap_eV": {"r²SCAN+rVV10": 4.37, "HSE06-D3(BJ)": 4.98}, "dipole_e_Å": 0.16}, {"state": "the saddle", "is": "a saddle", "energy_eV": 1.51, "lengths_Å": {"H117–N83": 1.03, "P116–Si80": 3.18, "P116–H117": 2.56, "N83–Si80": 1.91}, "angles_deg": {"P116–H117–N83": 130, "Si80–N83–H117": 105, "H117–P116–Si80": 48, "N83–Si80–P116": 77}, "imaginary_wavenumber_per_cm": 137, "bonded_neighbours_Å": {"Si80": "O109 1.61, O71 1.62, O68 1.63, N83 1.91", "N83": "H100 1.03, H117 1.03, Si72 1.87, Si80 1.91", "P116": "H119 1.42, H118 1.42", "H117": "N83 1.03"}, "bader_charges_e": {"Si80": 3.23, "N83": -1.7, "P116": 0.44, "H117": 0.44, "sum over the atoms from the gas": -0.17}, "gap_eV": {"r²SCAN+rVV10": 3.36, "HSE06-D3(BJ)": 3.92}, "dipole_e_Å": -0.36}, {"state": "the path's end", "is": "a minimum", "energy_eV": 0.18, "lengths_Å": {"H117–N83": 1.01, "P116–Si80": 2.26, "P116–H117": 3.01, "N83–Si80": 3.39}, "bonded_neighbours_Å": {"Si80": "O109 1.62, O68 1.63, O71 1.65, P116 2.26", "N83": "H117 1.01, H100 1.01, Si72 1.71", "P116": "H118 1.42, H119 1.44, Si80 2.26", "H117": "N83 1.01"}, "bader_charges_e": {"Si80": 3.1, "N83": -1.58, "P116": 0.41, "H117": 0.39, "sum over the atoms from the gas": -0.21}, "gap_eV": {"r²SCAN+rVV10": 4.33, "HSE06-D3(BJ)": 4.98}, "dipole_e_Å": 0.12}, {"state": "the products together on the surface", "bonded_neighbours_Å": {"Si80": "O109 1.61, O68 1.63, O71 1.65, P116 2.26", "N83": "H117 1.01, H100 1.01, Si72 1.71", "P116": "H118 1.42, H119 1.43, Si80 2.26", "H117": "N83 1.01"}, "bader_charges_e": {"Si80": 3.1, "N83": -1.59, "P116": 0.41, "H117": 0.4}, "gap_eV": {"r²SCAN+rVV10": 4.48, "HSE06-D3(BJ)": 5.23}, "dipole_e_Å": -0.01}], "vibrations_at_its_top": {"method": "r²SCAN+rVV10, harmonic, with imaginary wavenumbers written as negative", "moving_atoms": "H5NOPSi", "zero_point_energy_less_the_reactants_eV": 0.11, "wavenumbers_per_cm": [3471, 3378, 3304, 2404, 2379, 1540, 1098, 1080, 1052, 977, 928, 692, 657, 602, 543, 533, 415, 368, 331, 286, 250, 199, 194, 157, 145, 89, -125]}, "positions_Å": {"the saddle": "O68 -0.12 2.16 14.28; O71 -0.05 -0.32 14.18; Si72 3.26 1.12 14.36; Si80 0.11 0.88 15.25; N83 1.97 0.60 15.61; H100 2.02 -0.40 15.84; O109 -0.91 0.40 16.40; P116 0.63 2.65 17.84; H117 2.16 1.12 16.47; H118 0.26 1.84 18.95; H119 -0.39 3.61 18.03", "the products together on the surface": "O68 -0.52 2.30 14.02; O71 -0.12 -0.12 14.36; Si72 3.29 1.01 14.50; Si80 -0.63 1.20 15.23; N83 2.58 0.31 15.88; H100 2.11 -0.59 15.79; O109 -2.12 0.98 15.81; P116 0.50 1.75 17.10; H117 3.18 0.29 16.69; H118 0.43 0.46 17.67; H119 -0.72 2.18 17.71"}}, {"sort": "exchange of its H with the face's N–H", "equation": "N–H* + PH₃ → N–PH₂* + H₂", "reacting_bonds": {"where_the_path's_search_began": "at an NH₂ bonded to one Si, with that group's own hydrogen", "bonds_to_form": ["H114–H118", "P116–N113"], "bonds_to_break": ["N113–H114", "P116–H118"]}, "outcome": "One saddle was found on the path.", "values": [{"quantity": "barrier, from the bound molecule to the highest saddle", "eV": {"r²SCAN+rVV10": 2.38, "HSE06-D3(BJ)": 2.41, "optB88-vdW": 2.27, "rev-vdW-DF2": 2.21, "ωB97M-V": 2.54}, "agreement": "The slab's 5 methods with dispersion span 0.33 eV, or 14% of r²SCAN+rVV10's value."}, {"quantity": "energy of the highest saddle, from the reactants apart", "eV": {"r²SCAN+rVV10": 2.04, "HSE06-D3(BJ)": 2.0, "optB88-vdW": 1.88, "rev-vdW-DF2": 1.9, "ωB97M-V": 2.17}, "agreement": "The slab's 5 methods with dispersion agree on the sign, and span 0.29 eV, or 14% of r²SCAN+rVV10's value."}, {"quantity": "reaction energy with all the products on the surface, from the reactants apart", "eV": {"r²SCAN+rVV10": 0.23, "HSE06-D3(BJ)": 0.19, "optB88-vdW": 0.11, "rev-vdW-DF2": 0.21, "ωB97M-V": 0.2}, "agreement": "The slab's 5 methods with dispersion agree on the sign, and span 0.12 eV, or 52% of r²SCAN+rVV10's value."}, {"quantity": "reaction energy with the by-product in the gas, from the reactants apart", "eV": {"r²SCAN+rVV10": 0.3, "HSE06-D3(BJ)": 0.28, "optB88-vdW": 0.18, "rev-vdW-DF2": 0.26, "ωB97M-V": 0.27}, "agreement": "The slab's 5 methods with dispersion agree on the sign, and span 0.12 eV, or 40% of r²SCAN+rVV10's value."}, {"quantity": "desorption energy of the by-product, which includes the surface's relaxation afterwards, with no barrier searched for", "eV": {"r²SCAN+rVV10": 0.07, "HSE06-D3(BJ)": 0.09, "optB88-vdW": 0.07, "rev-vdW-DF2": 0.05, "ωB97M-V": 0.08}, "agreement": "The slab's 5 methods with dispersion agree on the sign, and span 0.04 eV, about a value near zero."}], "states": [{"state": "the saddle", "is": "a saddle", "energy_eV": 2.04, "lengths_Å": {"H114–H118": 1.86, "P116–N113": 1.87, "N113–H114": 1.04, "P116–H118": 2.01}, "angles_deg": {"N113–H114–H118": 106, "P116–H118–H114": 72, "H114–N113–P116": 100, "H118–P116–N113": 75}, "imaginary_wavenumber_per_cm": 238, "bonded_neighbours_Å": {"N113": "H115 1.02, H114 1.04, Si84 1.82, P116 1.87", "H114": "N113 1.04", "P116": "H119 1.42, H117 1.48, N113 1.87", "H118": "none"}, "bader_charges_e": {"N113": -1.58, "H114": 0.43, "P116": 1.56, "H118": -0.5}, "gap_eV": {"r²SCAN+rVV10": 3.74, "HSE06-D3(BJ)": 4.3}, "dipole_e_Å": -0.37}, {"state": "the path's end", "is": "a minimum", "energy_eV": 0.23, "lengths_Å": {"H114–H118": 0.75, "P116–N113": 1.72, "N113–H114": 2.83, "P116–H118": 3.54}, "bonded_neighbours_Å": {"N113": "H115 1.01, Si84 1.71, P116 1.72", "H114": "H118 0.75", "P116": "H119 1.43, H117 1.43, N113 1.72", "H118": "H114 0.75"}, "bader_charges_e": {"N113": -1.92, "H114": -0.01, "P116": 1.77, "H118": 0.01}, "gap_eV": {"r²SCAN+rVV10": 4.5, "HSE06-D3(BJ)": 5.31}, "dipole_e_Å": -0.31}, {"state": "the surface after the step", "is": "a minimum", "lengths_Å": {"P116–N113": 1.71}, "bonded_neighbours_Å": {"N113": "H115 1.01, P116 1.71, Si84 1.71", "P116": "H119 1.43, H117 1.43, N113 1.71"}, "bader_charges_e": {"N113": -1.92, "P116": 1.78}, "gap_eV": {"r²SCAN+rVV10": 4.37, "HSE06-D3(BJ)": 5.2}, "band_edges_from_the_vacuum_eV": {"r²SCAN+rVV10": {"highest_filled": -5.93, "lowest_empty": -1.56}, "HSE06-D3(BJ)": {"highest_filled": -6.59, "lowest_empty": -1.39}}, "dipole_e_Å": -0.32}]}, {"sort": "exchange of its H with the face's O–H", "equation": "O–H* + PH₃ → O–PH₂* + H₂", "reacting_bonds": {"where_the_path's_search_began": "at an OH bonded to one Si, with that group's own hydrogen", "bonds_to_form": ["H105–H118", "P116–O104"], "bonds_to_break": ["O104–H105", "P116–H118"]}, "outcome": "One saddle was found on the path.", "values": [{"quantity": "barrier, from the bound molecule to the highest saddle", "eV": {"r²SCAN+rVV10": 2.69, "HSE06-D3(BJ)": 2.73, "optB88-vdW": 2.58, "rev-vdW-DF2": 2.52, "ωB97M-V": 2.87}, "agreement": "The slab's 5 methods with dispersion span 0.35 eV, or 13% of r²SCAN+rVV10's value."}, {"quantity": "energy of the highest saddle, from the reactants apart", "eV": {"r²SCAN+rVV10": 2.35, "HSE06-D3(BJ)": 2.32, "optB88-vdW": 2.19, "rev-vdW-DF2": 2.22, "ωB97M-V": 2.5}, "agreement": "The slab's 5 methods with dispersion agree on the sign, and span 0.31 eV, or 13% of r²SCAN+rVV10's value."}, {"quantity": "energy of the path's last minimum, from the reactants apart. It lies near or above the products apart, and no barrier between the two is known", "eV": {"r²SCAN+rVV10": 0.28, "HSE06-D3(BJ)": 0.24, "optB88-vdW": 0.14, "rev-vdW-DF2": 0.26, "ωB97M-V": 0.25}, "agreement": "The slab's 5 methods with dispersion agree on the sign, and span 0.14 eV, or 50% of r²SCAN+rVV10's value."}, {"quantity": "reaction energy with the by-product in the gas, from the reactants apart", "eV": {"r²SCAN+rVV10": 0.17, "HSE06-D3(BJ)": 0.15, "optB88-vdW": 0.02, "rev-vdW-DF2": 0.12, "ωB97M-V": 0.15}, "agreement": "The slab's 5 methods with dispersion agree on the sign, and span 0.15 eV, or 88% of r²SCAN+rVV10's value."}], "states": [{"state": "the saddle", "is": "a saddle", "energy_eV": 2.35, "lengths_Å": {"H105–H118": 1.36, "P116–O104": 1.85, "O104–H105": 1.04, "P116–H118": 1.84}, "angles_deg": {"O104–H105–H118": 121, "P116–H118–H105": 81, "H105–O104–P116": 89, "H118–P116–O104": 69}, "imaginary_wavenumber_per_cm": 712, "bonded_neighbours_Å": {"O104": "H105 1.04, Si75 1.72, P116 1.85", "H105": "O104 1.04", "P116": "H119 1.42, H117 1.46, H118 1.84, O104 1.85", "H118": "P116 1.84"}, "bader_charges_e": {"O104": -1.47, "H105": 0.57, "P116": 1.58, "H118": -0.43}, "gap_eV": {"r²SCAN+rVV10": 3.8, "HSE06-D3(BJ)": 4.48}, "dipole_e_Å": -0.3}, {"state": "the path's end", "is": "a minimum", "energy_eV": 0.28, "lengths_Å": {"H105–H118": 0.75, "P116–O104": 1.65, "O104–H105": 2.55, "P116–H118": 2.84}, "bonded_neighbours_Å": {"O104": "Si75 1.65, P116 1.65", "H105": "H118 0.75", "P116": "H119 1.43, H117 1.43, O104 1.65", "H118": "H105 0.75"}, "bader_charges_e": {"O104": -1.62, "H105": 0.04, "P116": 1.82, "H118": -0.03}, "gap_eV": {"r²SCAN+rVV10": 4.5, "HSE06-D3(BJ)": 5.31}, "dipole_e_Å": -0.11}, {"state": "the surface after the step", "is": "a minimum", "lengths_Å": {"P116–O104": 1.64}, "bonded_neighbours_Å": {"O104": "P116 1.64, Si75 1.64", "P116": "H117 1.43, H119 1.43, O104 1.64"}, "bader_charges_e": {"O104": -1.63, "P116": 1.84}, "gap_eV": {"r²SCAN+rVV10": 4.42, "HSE06-D3(BJ)": 5.27}, "band_edges_from_the_vacuum_eV": {"r²SCAN+rVV10": {"highest_filled": -5.61, "lowest_empty": -1.19}, "HSE06-D3(BJ)": {"highest_filled": -6.26, "lowest_empty": -0.98}}, "dipole_e_Å": -0.11}]}], "rates": {"about": "Rates are by transition-state theory, from each named method's energies on r²SCAN+rVV10's structures, with a value for each temperature. The spread is the range of the methods' logarithms. rev-vdW-DF2 and optB88-vdW are close kin, so their agreement shows little. Gases are ideal, with their translation, rigid rotation, symmetry number and spin. Calculated vibrations are r²SCAN+rVV10's harmonic ones, of the whole molecule and of the surface's light atoms that it engages. A small imaginary one counts as real, and any under 50 cm⁻¹ is raised to that. Estimated vibrations come from a rule of ours, which turns a gas's rigid motions into soft vibrations and is fitted to calculated ones, so their prefactors are only typical ones. On 919 calculated states, most of them outside that fit, it misses the free energy's thermal part by 12% on average (about 13-fold in a rate at 280 °C), and by far more with bulky ligands, so it's shifted to match a like calculated state where there is one. Every site is taken to cover 0.2 nm², to match the calculated one, to ignore its neighbours and to trap each molecule that strikes it while it's empty. Desorption follows from that by detailed balance. “At once” marks a constant over kT/h, about 10¹³ s⁻¹, where this theory fails and no spread is given. A reaction's rate is how fast an unreacted site is converted for good, if that were its only reaction. A product can fall back until its by-product leaves, or until a further step uses it up, which is assumed to take a second. Only the time that a site spends unreacted is counted, so a rate can exceed that step's. The rate includes the wait for a molecule, so it can't exceed the collisions, and methods that all reach that limit may still differ on the barrier. Tunnelling, other conformers and a weakly bound molecule's free gliding are left out, so the spread isn't the whole error. These are single steps on an ideal face, and not rates of growth.", "celsius": [150, 250, 350, 450], "gas_pressure_Pa": 10, "log10_collisions_with_a_site_per_second": [4.6, 4.6, 4.6, 4.5], "the_whole_molecule": {"vibrations": "calculated", "entropy_of_adsorption_J_per_mol_K_at_250_C_and_1_bar": -115, "desorption": {"log10_prefactor_per_second_at_250_C": 14.4, "arrhenius_activation_energy_eV_at_250_C": {"r²SCAN+rVV10": 0.22, "rev-vdW-DF2": 0.19, "optB88-vdW": 0.27, "HSE06-D3(BJ)": 0.29, "ωB97M-V": 0.25}, "log10_rate_constant_per_second": {"r²SCAN+rVV10": [11.7, 12.3, 12.6, 12.8], "rev-vdW-DF2": [12.1, 12.6, 12.9, 13.0], "optB88-vdW": [11.1, 11.8, 12.2, 12.4], "HSE06-D3(BJ)": [10.9, 11.6, 12.0, 12.3], "ωB97M-V": [11.4, 12.0, 12.4, 12.6], "spread": [1.2, 1.0, 0.9, 0.7]}}, "log10_share_of_sites_taken_if_it_did_not_react": {"r²SCAN+rVV10": [-7.1, -7.7, -8.0, -8.3], "rev-vdW-DF2": [-7.5, -8.0, -8.3, -8.5], "optB88-vdW": [-6.5, -7.2, -7.6, -7.9], "HSE06-D3(BJ)": [-6.2, -7.0, -7.5, -7.8], "ωB97M-V": [-6.7, -7.4, -7.8, -8.1], "spread": [1.3, 1.0, 0.8, 0.7]}}, "reactions": [{"equation": "PH₃ → PH₂* + H*, with the H going to the face's N or O, opening one of the face's Si–N bonds", "note": "By r²SCAN+rVV10 at 450 °C its product mostly falls back, so its rate rests on the assumed further step, and would be higher if that is quicker.", "vibrations": "calculated", "over_its_transition_state_from_the_bound_molecule": {"log10_prefactor_per_second_at_250_C": 11.2, "arrhenius_activation_energy_eV_at_250_C": {"r²SCAN+rVV10": 1.89, "rev-vdW-DF2": 1.81, "optB88-vdW": 1.9, "HSE06-D3(BJ)": 1.88, "ωB97M-V": 2.04}, "log10_rate_constant_per_second": {"r²SCAN+rVV10": [-11.3, -7.0, -4.1, -2.0], "rev-vdW-DF2": [-10.4, -6.3, -3.5, -1.5], "optB88-vdW": [-11.4, -7.1, -4.2, -2.1], "HSE06-D3(BJ)": [-11.2, -7.0, -4.0, -1.9], "ωB97M-V": [-13.2, -8.5, -5.4, -3.1], "spread": [2.8, 2.2, 1.9, 1.6]}}, "log10_reverse_rate_constant_per_second": {"r²SCAN+rVV10": [-6.6, -2.8, -0.3, 1.5], "rev-vdW-DF2": [-6.0, -2.4, 0.1, 1.8], "optB88-vdW": [-6.8, -3.0, -0.5, 1.4], "HSE06-D3(BJ)": [-6.9, -3.1, -0.5, 1.3], "ωB97M-V": [-7.7, -3.8, -1.1, 0.9], "spread": [1.7, 1.4, 1.2, 0.9]}, "log10_rate_of_first_reaching_its_product_per_site_per_second": {"r²SCAN+rVV10": [-18.4, -14.7, -12.1, -10.3], "rev-vdW-DF2": [-17.9, -14.3, -11.8, -10.0], "optB88-vdW": [-17.9, -14.3, -11.8, -10.0], "HSE06-D3(BJ)": [-17.5, -13.9, -11.5, -9.7], "ωB97M-V": [-19.9, -15.9, -13.2, -11.2], "spread": [2.4, 2.0, 1.7, 1.5]}, "log10_rate_per_site_per_second_if_it_were_the_only_reaction": {"r²SCAN+rVV10": [-18.4, -14.7, -12.3, -11.8], "rev-vdW-DF2": [-17.9, -14.3, -12.1, -11.8], "optB88-vdW": [-17.9, -14.3, -11.9, -11.4], "HSE06-D3(BJ)": [-17.5, -13.9, -11.6, -11.1], "ωB97M-V": [-19.9, -15.9, -13.2, -12.1], "spread": [2.4, 2.0, 1.6, 1.0]}}, {"equation": "N–H* + PH₃ → N–PH₂* + H₂", "vibrations": "calculated", "over_its_transition_state_from_the_bound_molecule": {"log10_prefactor_per_second_at_250_C": 10.1, "log10_rate_constant_per_second": {"r²SCAN+rVV10": [-17.3, -12.0, -8.5, -5.9], "rev-vdW-DF2": [-15.3, -10.4, -7.1, -4.8], "optB88-vdW": [-16.0, -11.0, -7.6, -5.2], "HSE06-D3(BJ)": [-17.6, -12.3, -8.7, -6.1], "ωB97M-V": [-19.2, -13.6, -9.8, -7.0], "spread": [3.9, 3.2, 2.7, 2.2]}}, "log10_rate_per_site_per_second_if_it_were_the_only_reaction": {"r²SCAN+rVV10": [-24.4, -19.7, -16.5, -14.2], "rev-vdW-DF2": [-22.7, -18.4, -15.4, -13.3], "optB88-vdW": [-22.4, -18.2, -15.2, -13.1], "HSE06-D3(BJ)": [-23.9, -19.3, -16.2, -13.9], "ωB97M-V": [-25.9, -21.0, -17.6, -15.1], "spread": [3.5, 2.8, 2.4, 2.0]}}, {"equation": "O–H* + PH₃ → O–PH₂* + H₂", "vibrations": "calculated and estimated", "over_its_transition_state_from_the_bound_molecule": {"log10_prefactor_per_second_at_250_C": 11.2, "log10_rate_constant_per_second": {"r²SCAN+rVV10": [-20.7, -14.6, -10.5, -7.5], "rev-vdW-DF2": [-18.7, -13.0, -9.1, -6.3], "optB88-vdW": [-19.4, -13.6, -9.6, -6.7], "HSE06-D3(BJ)": [-21.2, -15.0, -10.8, -7.8], "ωB97M-V": [-22.8, -16.3, -11.9, -8.7], "spread": [4.1, 3.3, 2.8, 2.4]}}, "log10_rate_per_site_per_second_if_it_were_the_only_reaction": {"r²SCAN+rVV10": [-27.8, -22.3, -18.5, -15.8], "rev-vdW-DF2": [-26.2, -21.0, -17.4, -14.8], "optB88-vdW": [-25.9, -20.7, -17.2, -14.6], "HSE06-D3(BJ)": [-27.4, -22.0, -18.3, -15.6], "ωB97M-V": [-29.6, -23.7, -19.7, -16.8], "spread": [3.7, 3.0, 2.5, 2.2]}}]}, "run_times": ["placing of the adsorbate's starts, by geometry alone: 3 s on 4 vCPUs (AMD EPYC).", "relaxations with a learned potential, and not DFT, 2 runs (119 atoms): 2 to 13 s each on one shared H100.", "anneals by molecular dynamics, and relaxations with a learned potential, and not DFT, 4 runs (117 to 119 atoms): 36 to 53 s each on one shared H100.", "search for poses with the learned potential PET-MAD-S 1.6.0 and D3 (119 atoms): 1,607 s on 16 vCPUs (AMD EPYC).", "r²SCAN+rVV10 relaxation, with the learned potential PET-MAD choosing the steps, 15 runs (115 to 119 atoms): 34 to 179 s each on 16 vCPUs (AMD EPYC, Intel Xeon).", "r²SCAN+rVV10 single point, with a search for lower electronic states, 19 runs (115 to 119 atoms): 39 to 187 s each on 16 vCPUs (AMD EPYC, Intel Xeon).", "r²SCAN+rVV10 relaxation of a molecule in the DFT code, with the learned potential PET-MAD choosing the steps, 3 runs (2 to 4 atoms): 17 to 27 s each on 8 vCPUs (AMD EPYC, Intel Xeon).", "r²SCAN+rVV10 single point of a molecule in the DFT code, with a search for lower electronic states, 3 runs (2 to 4 atoms): 22 to 108 s each on 8 vCPUs (AMD EPYC, Intel Xeon).", "search for the step's paths with the learned potential PET-MAD and D3(BJ), 3 runs (119 atoms): 6,396 to 9,404 s each on 16 vCPUs (AMD EPYC, Intel Xeon).", "first guesses at the step's saddles with the learned potential PET-MAD and D3(BJ), 3 runs (119 atoms): 348 to 469 s each on 16 vCPUs (AMD EPYC, Intel Xeon).", "searches for saddles and their ends with a learned potential, and not DFT, 9 runs (119 atoms): 20 to 258 s each on one shared H100.", "turning groups about their bonds, with no energies, 3 runs: 2 to 3 s each on 4 vCPUs (AMD EPYC, Intel Xeon).", "checks of the proposed structures with the learned potential PET-MAD and D3(BJ), 3 runs (119 atoms): 189 to 495 s each on 8 vCPUs (AMD EPYC).", "r²SCAN+rVV10 search for saddles and their ends in the DFT code, with the learned potential PET-MAD choosing the steps, 3 runs (119 atoms): 737 to 2,427 s each on 32 vCPUs (AMD EPYC, Intel Xeon).", "rev-vdW-DF2 single point of a molecule in the DFT code, with a search for lower electronic states, 3 runs (2 to 4 atoms): 23 to 39 s each on 8 vCPUs (Intel Xeon).", "optB88-vdW single point of a molecule in the DFT code, with a search for lower electronic states, 3 runs (2 to 4 atoms): 21 to 36 s each on 8 vCPUs (Intel Xeon).", "HSE06-D3(BJ) single point of a molecule in the DFT code, with a search for lower electronic states, 3 runs (2 to 4 atoms): 20 to 38 s each on 8 vCPUs (Intel Xeon).", "ωB97M-V single point of a molecule in the DFT code, with a search for lower electronic states, 3 runs (2 to 4 atoms): 39 to 146 s each on 8 vCPUs (Intel Xeon).", "rev-vdW-DF2 single point, with a search for lower electronic states, 3 runs (115 to 119 atoms): 42 to 59 s each on 16 vCPUs (AMD EPYC, Intel Xeon).", "optB88-vdW single point, with a search for lower electronic states, 3 runs (115 to 119 atoms): 34 to 38 s each on 16 vCPUs (AMD EPYC).", "HSE06-D3(BJ) single point, with a search for lower electronic states, 3 runs (115 to 119 atoms): 126 to 336 s each on 16 vCPUs (AMD EPYC, Intel Xeon).", "ωB97M-V single point, with a search for lower electronic states, 3 runs (115 to 119 atoms): 757 to 1,281 s each on 16 vCPUs (Intel Xeon).", "rev-vdW-DF2 single points on 3 structures in the DFT code, with a search for lower electronic states (119 atoms): 204 s on 16 vCPUs (Intel Xeon).", "optB88-vdW single points on 3 structures in the DFT code, with a search for lower electronic states (119 atoms): 129 s on 16 vCPUs (AMD EPYC).", "HSE06-D3(BJ) single points on 3 structures in the DFT code, with a search for lower electronic states (119 atoms): 362 s on 16 vCPUs (AMD EPYC).", "ωB97M-V single points on 3 structures in the DFT code, with a search for lower electronic states (119 atoms): 6,534 s on 16 vCPUs (Intel Xeon).", "rev-vdW-DF2 single points on 4 structures in the DFT code, with a search for lower electronic states, 2 runs (119 atoms): 129 to 307 s each on 16 vCPUs (AMD EPYC, Intel Xeon).", "optB88-vdW single points on 4 structures in the DFT code, with a search for lower electronic states, 2 runs (119 atoms): 119 to 593 s each on 16 vCPUs (AMD EPYC, Intel Xeon).", "HSE06-D3(BJ) single points on 4 structures in the DFT code, with a search for lower electronic states, 2 runs (119 atoms): 507 to 776 s each on 16 vCPUs (AMD EPYC).", "ωB97M-V single points on 4 structures in the DFT code, with a search for lower electronic states, 2 runs (119 atoms): 2,845 to 4,436 s each on 16 vCPUs (Intel Xeon).", "r²SCAN+rVV10 force constants by finite differences in the DFT code, 10 runs (115 to 119 atoms): 249 to 1,427 s each on 16 vCPUs (AMD EPYC, Intel Xeon).", "r²SCAN+rVV10 force constants by finite differences in the DFT code, 2 runs (2 to 4 atoms): 35 to 207 s each on 8 vCPUs (AMD EPYC, Intel Xeon)."]}